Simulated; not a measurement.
{"title": "Dissociative adsorption, on bare anatase TiO₂(101): SiH₂Cl₂ dissociates at its bond to Cl", "sort": "dissociative adsorption", "process": "Steps of this sort occur in chemical vapour and atomic layer deposition. These molecules and this surface are one of many combinations that were calculated for comparison, and need not be a working process.", "equation": "SiH₂Cl₂ → SiH₂Cl* + Cl*", "notation": "A star marks what is bound to the surface.", "surface": "bare anatase TiO₂(101)", "molecules": ["SiH₂Cl₂, dichlorosilane (DCS)"], "series": [{"series": "on several surfaces: SiH₂Cl₂ dissociates at its bond to Cl", "what_changes": "the surface", "here": "bare anatase TiO₂(101)"}, {"series": "on bare anatase TiO₂(101): SiH₂L₂ dissociates at its bond to L", "what_changes": "the ligand L", "here": "Cl"}, {"series": "on bare anatase TiO₂(101): a precursor of Si dissociates at its bond to Cl", "what_changes": "the rest of the precursor", "here": "SiH₂Cl₂"}], "method": {"slab": "The slab was cut from the bulk crystal, with 4 corrugated layers, of which the lowest is held. Its back is bare and relaxed. The cell has r²SCAN+rVV10's own lattice constants. For this record DFT relaxed all but the 36 held atoms of the slab's 144 (Ti₄₈O₉₆), in a periodic cell of 11.33 by 10.25 Å at 90° (1.16 nm²) that is 30 Å high. Any DFT that went into making the slab beforehand, as for its lattice constants, was done in our DFT code, another plane-wave PAW code.", "dft": "Plane-wave PAW DFT in VASP 6.6.1, with a cutoff of 500 eV, the Γ point alone, Gaussian smearing of 0.01 eV and a dipole correction. Each gas is one molecule in a box, at the same cutoff. The PAW datasets are VASP's Cl_h, H_GW, O_GW_new, Si and Ti_sv_GW, whose projectors are applied in real space on slabs. Structures were converged on r²SCAN+rVV10's own forces, to 0.03 eV/Å unless a doubt says otherwise, by our optimiser, in which a learned potential only chooses the next point. Each energy is then a single point from a fresh start, with its total moment held at a whole number. Where a closed shell on a slab had orbitals that polarise easily, or a narrow gap, a start with opposed moments was tried too, and a triplet if that won, if the gap was narrow or, in r²SCAN+rVV10, if one atom had filled and empty levels close together. A molecule with a small gap was tried at other total moments. Other methods began from r²SCAN+rVV10's moments, and on a slab kept an open shell's total. The lowest state is given, and that search can miss a lower one. The values in HSE06-D3(BJ), rev-vdW-DF2 and RPBE are such single points on r²SCAN+rVV10's structures, and not those methods' own minima or saddles. RPBE has no dispersion term, so can put a state that dispersion binds, as it does a large adsorbed molecule, far too high. Short launches in RPBE start each run, seed its spins, and print the charges of r²SCAN+rVV10's orbitals, which they then hold still. Their energies and forces, of which VASP can warn, aren't used.", "search": "Paths were searched with the potential PET-MAD (PET-MAD-S 1.6, learned from r²SCAN without spin), with D3(BJ) added. From 10 choices of reacting atoms it relaxed 217 poses with the bonds half made, tried to climb from 32 of them to saddles, and drove the bonds from 20 other starts, and found 29 paths, repeats included. The choices were of these sorts: with the molecule's Si brought to an O atom bonded to two Ti, and its Cl to a Ti atom bonded to five O, across the bond between those; with the molecule's Si brought to an O atom bonded to two Ti, and its Cl to a Ti atom bonded to five O; with the molecule's Si brought to an O atom bonded to three Ti, and its Cl to a Ti atom bonded to five O, across the bond between those; with the molecule's Si brought to an O atom bonded to three Ti, and its Cl to a Ti atom bonded to five O. A second learned potential made 164 further searches for saddles and relaxed 200 poses of the adsorbed gas. 4 of the lowest paths were then tried in DFT. Each saddle has a negative curvature in DFT, and was followed down on both sides. A lower path, or another reaction altogether, may exist. Any barrier between the gas and the path's start wasn't searched for in DFT.", "zero_point_terms": "They are harmonic, from the vibrations of 14 atoms at and around the reacting bonds, with all the others held. Each is for r²SCAN+rVV10's own states, and needn't suit a method whose value is between others. DFT's are from central differences of 0.03 Å, which soften the turning of an X–H, so that a free H₂'s or HF's reads up to about 200i cm⁻¹. "}, "known_errors": ["This sort of step missed our check against measurements. Against 2 measured activation energies of water's and methanol's sticking on Si(001), with zero-point terms added, r²SCAN+rVV10 was off by 0.45 eV on average (123% of their mean size), and too low in each. On the same structures the error was 0.27 eV (74%) in HSE06-D3(BJ), 0.33 eV (92%) in rev-vdW-DF2, 0.15 eV (40%) in RPBE. An apparent activation energy of sticking is only a rough measure of the saddle's energy from the gas. No precursor was checked. These checks, and any counts of repeated searches, are from calculations in our DFT code, another code. On our DFT code's structures for 81 cases, VASP's barriers and energies differed from that code's by a mean 0.016 eV in r²SCAN+rVV10 (1.4% of their mean size), by 0.009 eV or less in HSE06-D3(BJ) and RPBE (under 1%), and by 0.031 eV in rev-vdW-DF2 (3%). In the 38 quickest of 64 cases that were repeated whole, r²SCAN+rVV10's values differed by a median 0.013 eV (1%). But three of those searches ended with another path or site, and had values up to fourfold, or 1.5 eV, apart.", "In 97 random steps of this kind, searched with one potential, a second search with twice the tries found a path more than 0.1 eV lower, or one with no barrier, in 16, where barriers averaged 0.9 eV. Three slower ones hadn't ended, and neither search can find a mechanism that wasn't among its routes.", "In our DFT code, a finer k-mesh moved barriers and reaction energies by under 0.01 eV on average (under 1%), and by 0.17 eV at most.", "Energies are electronic ones, extrapolated to no smearing, with no zero-point, thermal or entropy terms and no spin–orbit coupling. They hold for this slab and coverage, and the slab's size wasn't varied for this case."], "doubts": ["Some of these results are doubtful; see the notes after them."], "reacting_bonds": {"site_and_mechanism": "with the molecule's Si brought to an O atom bonded to two Ti, and its Cl to a Ti atom bonded to five O", "bonds_to_form": ["Si145–O139", "Cl148–Ti135"], "bonds_to_break": ["Si145–Cl148"]}, "outcome": "Two saddles were found on the path.", "values": [{"quantity": "barrier", "definition": "The energy of saddle 1 less that of the adsorbed complex. It's the path's largest rise from a minimum to a later saddle. The path itself starts 0.20 eV above the latter, and no barrier between those two was calculated.", "eV": {"r²SCAN+rVV10": 0.32, "HSE06-D3(BJ)": 0.26, "rev-vdW-DF2": 0.28, "RPBE": 0.23}, "agreement": "The slab's 3 methods with dispersion span 0.06 eV, or 19% of r²SCAN+rVV10's value.", "zero_point_term_to_add_eV": {"r²SCAN+rVV10": -0.01}}, {"quantity": "saddle's energy from the gas", "definition": "The energy of saddle 1 less that of the reactants apart. It's negative where the saddle lies below the gas's level.", "eV": {"r²SCAN+rVV10": -0.43, "HSE06-D3(BJ)": -0.59, "rev-vdW-DF2": -0.35, "RPBE": 0.52}, "agreement": "The slab's 3 methods with dispersion agree on the sign, and span 0.24 eV, or 56% of r²SCAN+rVV10's value. RPBE, without dispersion, has the opposite sign to r²SCAN+rVV10.", "zero_point_term_to_add_eV": {"r²SCAN+rVV10": 0.01}}, {"quantity": "reverse barrier, with further reactions", "definition": "The energy of saddle 1 less that of intermediate 1. It's the largest such rise on the way back from the path's end. It isn't that of the equation as written, since other bonds have changed too (in intermediate 1, Ti133–Cl149 formed, and Si145–Cl149 parted).", "eV": {"r²SCAN+rVV10": 1.12, "HSE06-D3(BJ)": 1.1, "rev-vdW-DF2": 0.95, "RPBE": 0.61}, "agreement": "The slab's 3 methods with dispersion span 0.17 eV, or 15% of r²SCAN+rVV10's value.", "zero_point_term_to_add_eV": {"r²SCAN+rVV10": -0.02}}, {"quantity": "largest rise", "definition": "Each method's own largest rise from one state to a later one, between the reactants and the products, among the states that it calculated. In r²SCAN+rVV10 it's from the adsorbed complex to saddle 1.", "eV": {"r²SCAN+rVV10": 0.32, "HSE06-D3(BJ)": 0.26, "rev-vdW-DF2": 0.28, "RPBE": 0.52}, "agreement": "The slab's 3 methods with dispersion span 0.06 eV, or 19% of r²SCAN+rVV10's value.", "zero_point_term_to_add_eV": {"r²SCAN+rVV10": -0.01}}, {"quantity": "adsorption energy", "definition": "The energy of the adsorbed complex less that of the reactants apart. It's negative where the gas binds, before it reacts. Places near the reacting sites were searched, and DFT also began from the lowest pose of a separate search over the whole face.", "eV": {"r²SCAN+rVV10": -0.75, "HSE06-D3(BJ)": -0.85, "rev-vdW-DF2": -0.63, "RPBE": 0.29}, "agreement": "The slab's 3 methods with dispersion agree on the sign, and span 0.22 eV, or 29% of r²SCAN+rVV10's value. RPBE, without dispersion, has the opposite sign to r²SCAN+rVV10.", "zero_point_term_to_add_eV": {"r²SCAN+rVV10": 0.02}}, {"quantity": "reaction energy", "definition": "The energy of the path's end less that of the reactants apart. It's negative where the step releases energy. The product is the minimum in which this path ends, and may not be the lowest.", "eV": {"r²SCAN+rVV10": -1.41, "HSE06-D3(BJ)": -1.55, "rev-vdW-DF2": -1.18, "RPBE": -0.01}, "agreement": "The slab's 3 methods with dispersion agree on the sign, and span 0.37 eV, or 26% of r²SCAN+rVV10's value.", "zero_point_term_to_add_eV": {"r²SCAN+rVV10": 0.03}}, {"quantity": "reaction energy to the lowest product found", "definition": "The same equation's energy, to the lowest product of a separate search over sites and conformers, which a learned potential proposed and DFT relaxed. No path to that product was calculated. This case's series take this value. Its route or site, before it relaxed: with the molecule's Si brought to an O atom bonded to two Ti, and its Cl to a Ti atom bonded to five O, across the bond between those. In it Ti133 is bonded to O123, O109, O128, O127, O139 and Cl148; O139 is bonded to Si145, Ti115 and Ti133; Si145 is bonded to H146, H147, O139 and Cl149; Cl148 is bonded to Ti133.", "eV": {"r²SCAN+rVV10": -1.55, "HSE06-D3(BJ)": -1.69, "rev-vdW-DF2": -1.3, "RPBE": -0.08}, "agreement": "The slab's 3 methods with dispersion agree on the sign, and span 0.39 eV, or 25% of r²SCAN+rVV10's value. RPBE, without dispersion, has the same sign as r²SCAN+rVV10."}], "rate_constants": {"about": "log₁₀ of rates in s⁻¹ over one saddle at one site, by harmonic transition-state theory. Each takes its method's energies, and r²SCAN+rVV10's quantum vibrations of the atoms that the zero-point terms cover, with those under 50 cm⁻¹ raised to that. The spread is that of the methods with dispersion. It isn't the whole error, since tunnelling, other paths, anharmonic motion and the other atoms' entropy are left out. None is given where a barrier is too low for the theory, or from a molecule that the method binds by under 3kT. They haven't been checked against measurements, and aren't rates of growth or etching.", "tables": [{"of": "From the gas over saddle 1. It's for a free site and an ideal gas at 1 Torr, and holds while adsorbed molecules mostly desorb again. None is given where they would mostly fill the site.", "rates": [{"celsius": 200, "log10_per_second": {"r²SCAN+rVV10": null, "HSE06-D3(BJ)": null, "rev-vdW-DF2": 4.1, "RPBE": -5.2}}, {"celsius": 300, "log10_per_second": {"r²SCAN+rVV10": 4.3, "HSE06-D3(BJ)": null, "rev-vdW-DF2": 3.6, "RPBE": -4.0}}, {"celsius": 400, "log10_per_second": {"r²SCAN+rVV10": 3.8, "HSE06-D3(BJ)": null, "rev-vdW-DF2": 3.3, "RPBE": -3.2}}]}, {"of": "From the adsorbed complex over saddle 1. The molecule can desorb instead, so this doesn't rank gases by how readily they react.", "rates": [{"celsius": 100, "log10_per_second": {"r²SCAN+rVV10": 8.1, "HSE06-D3(BJ)": 8.8, "rev-vdW-DF2": 8.6, "RPBE": null}, "spread_in_decades": 0.7}, {"celsius": 200, "log10_per_second": {"r²SCAN+rVV10": 9.0, "HSE06-D3(BJ)": 9.6, "rev-vdW-DF2": 9.4, "RPBE": null}, "spread_in_decades": 0.6}, {"celsius": 300, "log10_per_second": {"r²SCAN+rVV10": 9.6, "HSE06-D3(BJ)": 10.1, "rev-vdW-DF2": 9.9, "RPBE": null}, "spread_in_decades": 0.5}, {"celsius": 400, "log10_per_second": {"r²SCAN+rVV10": 10.0, "HSE06-D3(BJ)": 10.4, "rev-vdW-DF2": 10.3, "RPBE": null}, "spread_in_decades": 0.4}]}]}, "notes": ["HSE06-D3(BJ)'s exact exchange is on VASP's coarser grid (PRECFOCK = Fast). "], "states": {"about": "All of these are r²SCAN+rVV10's, unless a key names another method. An atom's number is its place in the cell, and a bonded neighbour is any atom within about 1.3 times the sum of the covalent radii, which at a saddle can be a mere contact. Energies count from the surface before the step, with any arriving gas far away. An imaginary wavenumber is from DFT's curvature along a direction that the optimiser's model gave, so its size is roughly a lower limit. Stiff vibrations are the harmonic ones above 1300 cm⁻¹, of the atoms around the reacting bonds alone. A slab's gap and edges are those of the whole thin slab at its k-points, surface states and underside included, so they aren't the material's own. Where a molecule has no bound empty level, its LUMO is a state of its box. The dipole is the whole cell's, and is positive where its positive end is on top. Bader's charges are from VASP's smooth valence density, in basins that critic2 found, and in tests lay up to 0.23 e from those of our DFT code (about 6% of Si's, and 10% of H's). ", "in_order": [{"state": "the surface before the step", "is": "a minimum", "bonded_neighbours_Å": {"Ti135": "O111 1.77, O141 1.82, O129 1.97, O131 1.97, O122 2.03", "O139": "Ti133 1.82, Ti115 1.83"}, "bader_charges_e": {"Ti135": 2.27, "O139": -1.03}, "gap_eV": {"r²SCAN+rVV10": 2.89, "HSE06-D3(BJ)": 4.04}, "band_edges_from_the_vacuum_eV": {"r²SCAN+rVV10": {"highest_filled": -7.85, "lowest_empty": -4.97}, "HSE06-D3(BJ)": {"highest_filled": -8.58, "lowest_empty": -4.54}}, "dipole_e_Å": 0.0}, {"state": "the arriving gas", "is": "a molecule of SiH₂Cl₂", "lengths_Å": {"Si145–Cl148": 2.04}, "stiff_vibrations_per_cm": [2263, 2276], "bonded_neighbours_Å": {"Si145": "H146 1.47, H147 1.47, Cl148 2.04, Cl149 2.04", "Cl148": "Si145 2.04"}, "bader_charges_e": {"Si145": 2.75, "Cl148": -0.75}, "homo_lumo_gap_eV": {"r²SCAN+rVV10": 7.39, "HSE06-D3(BJ)": 8.03}}, {"state": "the adsorbed complex", "is": "a minimum off the path, the lowest that was found with the gas whole, which may lie at another site", "energy_eV": -0.75, "lengths_Å": {"Si145–Cl148": 2.06, "Cl149–Ti134": 2.95, "Cl148–Ti133": 2.96}, "stiff_vibrations_per_cm": [2277, 2321], "bonded_neighbours_Å": {"Ti133": "O109 1.79, O139 1.83, O128 1.96, O127 1.96, O123 2.03, Cl148 2.96", "Ti134": "O110 1.79, O140 1.83, O128 1.96, O130 1.96, O125 2.03, Cl149 2.95", "Si145": "H147 1.47, H146 1.47, Cl148 2.06, Cl149 2.06", "Cl148": "Si145 2.06, Ti133 2.96", "Cl149": "Si145 2.06, Ti134 2.95"}, "bader_charges_e": {"Ti133": 2.28, "Ti134": 2.28, "Si145": 2.73, "Cl148": -0.73, "Cl149": -0.73, "sum over the atoms from the gas": 0.06}, "gap_eV": {"r²SCAN+rVV10": 2.89, "HSE06-D3(BJ)": 4.02}, "dipole_e_Å": 0.37, "other_bonds_since_the_reactants": "Ti133–Cl148 and Ti134–Cl149 formed"}, {"state": "the path's start", "is": "a minimum", "energy_eV": -0.55, "lengths_Å": {"Si145–O139": 3.02, "Cl148–Ti135": 4.88, "Si145–Cl148": 2.03}, "other_bonds_since_the_reactants": "Ti133–Cl149 formed"}, {"state": "saddle 1", "is": "a saddle", "energy_eV": -0.43, "lengths_Å": {"Si145–O139": 2.28, "Cl148–Ti135": 3.68, "Si145–Cl148": 2.06}, "angles_deg": {"Cl148–Si145–O139": 83, "Si145–Cl148–Ti135": 120}, "stiff_vibrations_per_cm": [2226, 2259], "bonded_neighbours_Å": {"Ti135": "O111 1.78, O141 1.82, O131 1.96, O129 1.97, O122 2.03", "O139": "Ti115 1.85, Ti133 1.87, Si145 2.28", "Si145": "H146 1.47, H147 1.48, Cl148 2.06, Cl149 2.12, O139 2.28", "Cl148": "Si145 2.06"}, "bader_charges_e": {"Ti135": 2.28, "O139": -1.13, "Si145": 2.75, "Cl148": -0.74, "sum over the atoms from the gas": 0.04}, "gap_eV": {"r²SCAN+rVV10": 2.74, "HSE06-D3(BJ)": 3.76}, "dipole_e_Å": -0.07, "other_bonds_since_the_reactants": "Ti133–Cl149 formed"}, {"state": "intermediate 1", "is": "a minimum", "energy_eV": -1.55, "lengths_Å": {"Si145–O139": 1.64, "Cl148–Ti135": 2.76, "Si145–Cl148": 2.13}, "stiff_vibrations_per_cm": [2287, 2327], "bonded_neighbours_Å": {"Ti135": "O111 1.81, O141 1.82, O129 1.97, O131 1.97, O122 2.04, Cl148 2.76", "O139": "Si145 1.64, Ti115 2.00, Ti133 2.10", "Si145": "H147 1.46, H146 1.47, O139 1.64, Cl148 2.13", "Cl148": "Si145 2.13, Ti135 2.76"}, "bader_charges_e": {"Ti135": 2.29, "O139": -1.46, "Si145": 2.81, "Cl148": -0.75, "sum over the atoms from the gas": 0.24}, "gap_eV": {"r²SCAN+rVV10": 2.49, "HSE06-D3(BJ)": 3.5}, "dipole_e_Å": -0.13, "other_bonds_since_the_reactants": "Ti133–Cl149 formed, and Si145–Cl149 parted"}, {"state": "saddle 2", "is": "a saddle", "energy_eV": -1.41, "lengths_Å": {"Si145–O139": 1.65, "Cl148–Ti135": 2.39, "Si145–Cl148": 2.71}, "angles_deg": {"Cl148–Si145–O139": 90, "Si145–Cl148–Ti135": 117}, "stiff_vibrations_per_cm": [2296, 2339], "bonded_neighbours_Å": {"Ti135": "O141 1.81, O131 1.95, O111 1.96, O129 2.00, O122 2.09, Cl148 2.39", "O139": "Si145 1.65, Ti115 2.02, Ti133 2.06", "Si145": "H147 1.46, H146 1.46, O139 1.65, Cl149 2.20, Cl148 2.71", "Cl148": "Ti135 2.39, Si145 2.71"}, "bader_charges_e": {"Ti135": 2.31, "O139": -1.46, "Si145": 2.79, "Cl148": -0.65, "sum over the atoms from the gas": 0.2}, "gap_eV": {"r²SCAN+rVV10": 2.47, "HSE06-D3(BJ)": 3.48}, "dipole_e_Å": -0.13, "other_bonds_since_the_reactants": "Ti133–Cl149 formed"}, {"state": "the path's end", "is": "a minimum", "energy_eV": -1.41, "lengths_Å": {"Si145–O139": 1.64, "Cl148–Ti135": 2.35, "Si145–Cl148": 2.88}, "stiff_vibrations_per_cm": [2296, 2338], "bonded_neighbours_Å": {"Ti135": "O141 1.81, O131 1.96, O111 1.99, O129 2.00, O122 2.10, Cl148 2.35", "O139": "Si145 1.64, Ti115 2.04, Ti133 2.05", "Si145": "H147 1.46, H146 1.47, O139 1.64, Cl149 2.16", "Cl148": "Ti135 2.35"}, "bader_charges_e": {"Ti135": 2.3, "O139": -1.46, "Si145": 2.81, "Cl148": -0.63, "sum over the atoms from the gas": 0.22}, "gap_eV": {"r²SCAN+rVV10": 2.5, "HSE06-D3(BJ)": 3.51}, "dipole_e_Å": -0.09, "other_bonds_since_the_reactants": "Ti133–Cl149 formed"}]}, "structures": {"about": "Positions in Å of the reacting groups and the atoms that hold them, with the vacuum along +z. The slab is periodic in its plane, so two bonded atoms may be printed a cell apart. The minima and saddles are r²SCAN+rVV10's.", "the path's start": "O111 3.77 7.10 16.42; Ti115 1.88 3.80 17.39; O122 3.77 4.19 17.39; O129 1.88 5.65 18.15; O131 5.66 5.65 18.15; Ti133 1.88 1.01 17.97; Ti135 3.77 6.15 17.93; O139 1.87 2.65 18.81; O141 3.77 7.75 18.80; Si145 1.91 1.86 21.72; H146 0.79 2.69 21.27; H147 1.81 1.45 23.13; Cl148 3.70 2.79 21.46; Cl149 1.88 0.07 20.68", "saddle 1": "O111 3.78 7.11 16.45; Ti115 1.89 3.85 17.34; O122 3.78 4.22 17.36; O129 1.88 5.66 18.14; O131 5.66 5.65 18.17; Ti133 1.90 1.03 17.98; Ti135 3.78 6.16 17.96; O139 1.88 2.71 18.79; O141 3.77 7.77 18.82; Si145 1.71 2.78 21.06; H146 0.44 3.36 20.58; H147 1.61 2.68 22.53; Cl148 3.39 3.97 20.89; Cl149 1.94 0.71 20.71", "saddle 2": "O111 3.79 7.14 16.52; Ti115 1.93 3.96 17.23; O122 3.79 4.28 17.31; O129 1.86 5.73 18.00; O131 5.69 5.69 18.14; Ti133 1.89 0.96 17.96; Ti135 3.80 6.17 18.22; O139 2.06 2.80 18.87; O141 3.80 7.86 18.87; Si145 2.50 2.67 20.45; H146 1.60 3.30 21.42; H147 3.91 2.44 20.78; Cl148 3.55 5.16 20.37; Cl149 1.84 0.57 20.56", "the path's end": "O111 3.79 7.15 16.52; Ti115 1.93 3.96 17.24; O122 3.78 4.27 17.33; O129 1.86 5.73 18.01; O131 5.70 5.70 18.13; Ti133 1.89 0.96 17.94; Ti135 3.80 6.17 18.25; O139 2.03 2.77 18.88; O141 3.80 7.87 18.87; Si145 2.44 2.59 20.46; H146 1.56 3.29 21.40; H147 3.86 2.46 20.78; Cl148 3.58 5.23 20.39; Cl149 1.83 0.53 20.59"}, "notes_on_the_results": {"doubts": ["By intermediate 1, Ti133–Cl149 formed, and Si145–Cl149 parted too. The equation doesn't show that, and the energies include it."]}, "run_times": ["search for the step's paths with the learned potential PET-MAD and D3(BJ) (149 atoms): 4,919 s on 16 vCPUs (AMD EPYC).", "first guesses at the step's saddles with the learned potential PET-MAD and D3(BJ) (149 atoms): 587 s on 16 vCPUs (AMD EPYC).", "searches for saddles and their ends with a learned potential, and not DFT, 3 runs (149 atoms): 29 to 370 s each on one shared H100.", "turning groups about their bonds, with no energies: 2 s on 4 vCPUs (Intel Xeon).", "relaxations with a learned potential, and not DFT, 2 runs (149 atoms): 26 to 27 s each on one shared H100.", "checks of the proposed structures with the learned potential PET-MAD and D3(BJ), 2 runs (149 atoms): 29 to 594 s each on 8 vCPUs (AMD EPYC, Intel Xeon).", "r²SCAN+rVV10 relaxation in VASP, with the learned potential PET-MAD choosing the steps, 8 runs (144 to 149 atoms): 634 to 1,403 s each on 32 vCPUs (AMD EPYC, Intel Xeon).", "r²SCAN+rVV10 single point in VASP, after a rough start in RPBE, 13 runs (144 to 149 atoms): 406 to 1,989 s each on 32 vCPUs (AMD EPYC, Intel Xeon).", "r²SCAN+rVV10 relaxation of a molecule in VASP, with the learned potential PET-MAD choosing the steps (5 atoms): 144 s on 8 vCPUs (AMD EPYC).", "r²SCAN+rVV10 single point of a molecule in VASP, after a rough start in RPBE (5 atoms): 125 s on 8 vCPUs (AMD EPYC).", "r²SCAN+rVV10 search for saddles and their ends in VASP, with the learned potential PET-MAD choosing the steps, 3 runs (149 atoms): 2,578 to 17,173 s each on 32 vCPUs (AMD EPYC).", "search for the lowest product with the learned potential PET-MAD and D3(BJ) (149 atoms): 628 s on 16 vCPUs (Intel Xeon).", "rev-vdW-DF2 single point in VASP, after a rough start in RPBE, 7 runs (144 to 149 atoms): 345 to 746 s each on 16 vCPUs (AMD EPYC, Intel Xeon).", "RPBE single point in VASP, after a rough start in RPBE, 7 runs (144 to 149 atoms): 316 to 574 s each on 16 vCPUs (AMD EPYC, Intel Xeon).", "HSE06-D3(BJ) single point in VASP, after a rough start in RPBE, 7 runs (144 to 149 atoms): 1,852 to 3,535 s each on 32 vCPUs (AMD EPYC, Intel Xeon).", "rev-vdW-DF2 single point of a molecule in VASP, after a rough start in RPBE (5 atoms): 38 s on 8 vCPUs (AMD EPYC).", "RPBE single point of a molecule in VASP, after a rough start in RPBE (5 atoms): 23 s on 8 vCPUs (AMD EPYC).", "HSE06-D3(BJ) single point of a molecule in VASP, after a rough start in RPBE (5 atoms): 33 s on 8 vCPUs (AMD EPYC).", "r²SCAN+rVV10 force constants by finite differences in VASP, 6 runs (144 to 149 atoms): 9,150 to 15,357 s each on 32 vCPUs (AMD EPYC, Intel Xeon).", "r²SCAN+rVV10 force constants by finite differences in VASP (5 atoms): 984 s on 8 vCPUs (Intel Xeon)."]}